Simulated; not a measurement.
{"formula": "Cd2SbBr", "space_group": "I-42d", "property": "band gap", "method": {"name": "HSE06, without phonons or spin–orbit coupling, but for the values that name the coupling", "program": "dft", "known_error": "In our tests on 31 oxides and halides of Zn, Cd, Ga, In, Ge, Sn or Sb, HSE06's gap was nearly always narrower than the measured one, by 0.55 eV on average."}, "notes": ["HSE06's band edges were sought on its k-mesh, at points where the ground state's bands lie at or near their edges, and where its own levels pointed to a narrower gap. So a place that symmetry doesn't fix is usually taken from those bands, and is only rough.", "The change that spin–orbit coupling makes to the gap is from HSE06 made self-consistent with it.", "Coordinates of k are in the reciprocal axes of the conventional cell."], "values": {"band_gap_eV": 1.22, "gap_type": "indirect", "valence_top_at": "near k = (0.29, 0, 0)", "conduction_bottom_at": "Γ", "least_direct_gap_eV": 1.28, "least_direct_gap_at": "Γ", "band_gap_with_spin_orbit_eV": 1.13, "least_direct_gap_with_spin_orbit_eV": 1.17}, "structure": {"cell": {"a": 6.318, "c": 13.671}, "sites": [["Cd", "8d", 0.2238, 0.25, 0.125], ["Sb", "4a", 0, 0, 0], ["Br", "4b", 0, 0, 0.5]], "relaxed_in": "r²SCAN+rVV10", "starting_structure": "a calculated one from the Alexandria database"}, "ground_state": {"method": "r²SCAN+rVV10", "program": "dft", "energy_above_hull_meV_per_atom": 77, "band_gap_eV": 0.87, "band_gap_with_spin_orbit_eV": 0.79, "magnetic_order": "none"}, "notes_on_the_results": {"notes": ["At their nearest, the two edges' k-points lie 0.28 Å⁻¹ apart."]}, "run_times": {"this_property": ["HSE06 single point with band energies, 2 runs (8 atoms): 19 s (16 k-points, bands at 2 k-points) and 56 s (75 k-points, bands at 6 k-points) on 16 vCPUs (Intel Xeon).", "HSE06+SOC single point with band energies (8 atoms, 16 k-points, bands at 2 k-points): 2.5 min on 16 vCPUs (Intel Xeon).", "Together these used 60 vCPU-minutes."]}}